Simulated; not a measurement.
{"formula": "Ti10CrBi4Sb", "space_group": "I422", "property": "magnetic ground state among collinear orders", "method": {"name": "r²SCAN", "program": "dft", "known_error": "On metals of V to Ni other than oxides and halides in our tests, it told rightly whether a magnet has a net moment or is an antiferromagnet in 82 of 96, made strong magnets' net moments 14% too large on average, and gave moments to 13 of 22 that have no magnetic order. Its competing phases and elements may have used any of our builds. Put on one zero, their energies agreed within 0.13 meV per atom in nine of ten, but about one magnetic run in fifty ended in another state."}, "notes": ["The moments are spins alone, and a site's is that within a sphere whose radius is about 0.4 of its atom's shortest bond.", "A label such as Ti1 counts that element's sites, in the structure's order.", "The values with spin–orbit coupling rest on a further run, with no atom moved and the spins started along c. All the others leave it out.", "r²SCAN puts the magnetic metals Cr, Fe and Co too low in energy beside many of their compounds, so one that has been made can seem unstable, most of all where that element is among its competing phases.", "Plain r²SCAN's moments in the antiferromagnetic metals that we tested were about right where the measured ones are large, but 1 to 2 μB too high where those are about 2 μB or less. Plain r²SCAN also gives moments, small or large, to many metals that have no magnetic order."], "caution": "Some of these results are doubtful; see the notes after them.", "structure": {"cell": {"a": 10.69, "c": 5.338}, "sites": [["Ti", "4c", 0, 0.5, 0], ["Ti", "16k", 0.0733, 0.2151, 0.7647], ["Cr", "2a", 0, 0, 0], ["Bi", "8j", 0.3358, 0.8358, 0.25], ["Sb", "2b", 0, 0, 0.5]], "relaxed_in": "r²SCAN", "starting_structure": "a calculated one, made by putting other elements into a structure from the Materials Project or the Crystallography Open Database and relaxing it with the learned potential PET-OMat"}, "values": {"magnetic_order": "antiferromagnetic", "kind_of_order_is_decided_in_this_method": true, "net_moment_μB_per_formula_unit": 0.0, "site_moments_μB": {"Ti1": [0.07, -0.07], "Ti2": [0.35, -0.35], "Cr": [2.55, -2.55]}, "with_spin_orbit": {"sizes_of_spin_moments_μB": {"Ti": {"from": 0.06, "to": 0.35}, "Cr": 2.53}}, "without_it_on_the_same_k_points": {"sizes_of_spin_moments_μB": {"Ti": {"from": 0.07, "to": 0.34}, "Cr": 2.54}}, "list_of_orders": [{"order": "the ground state's order (spins opposed in none of the Cr–Cr pairs at 5.32 Å and all at 8.02 Å)", "energy_meV_per_magnetic_atom": -38}, {"order": "spins opposed in all of the Cr–Cr pairs at 5.32 Å and half at 8.02 Å", "energy_meV_per_magnetic_atom": -15.4}, {"order": "parallel spins on Cr", "energy_meV_per_magnetic_atom": 0}, {"order": "spins opposed in none of the Cr–Cr pairs at 5.32 Å and half at 8.02 Å", "energy_meV_per_magnetic_atom": 15.8}]}, "ground_state": {"method": "r²SCAN", "program": "dft", "energy_above_hull_meV_per_atom": 49}, "notes_on_the_results": {"notes": ["By their coarse meshes of k-points, the list's energies can be several meV off.", "Spins are parallel out to 5.34 Å, and opposed in all of the Cr–Cr pairs at 8.02 Å and in none at 10.69 Å. The spins form alternating (100) layers, 5.3 Å apart.", "This is the lowest state found from six collinear starts. The list's distances and energies, per Cr, are from rougher runs with fewer k-points, on the structure relaxed from parallel spins. With the two compared states relaxed and with the full k-points, this state lies 40 meV per Cr below the state whose large Cr spins are parallel. The list leaves out the state without moments, which lies at +218."]}}